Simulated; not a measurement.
{"formula": "Zr2PtIn", "space_group": "P4/mmm", "property": "electric field gradients and quadrupole couplings", "method": {"name": "r²SCAN", "program": "dft", "known_error": "These runs use's own PAW data, which differ from the ground state's."}, "notes": ["The gradients are for atoms at rest. Vzz is the tensor's principal value of largest size. A coupling is the size of eQVzz/h, for the isotope's tabulated quadrupole moment Q (Stone, IAEA, INDC(NDS)-0833, 2021).", "Spin–orbit coupling is left out, which can move the gradients at and beside Pt and In. In our tests it moved some heavy elements' by next to nothing, and Bi's in Bi₂Se₃ by over half.", "We haven't compared a gradient at Pt with measurement, so the known error doesn't cover it."], "caution": "Some of these results are doubtful; see the notes after them.", "structure": {"cell": {"a": 3.105, "c": 8.339}, "sites": [["Zr", "2g", 0, 0, 0.2253], ["Pt", "1c", 0.5, 0.5, 0], ["In", "1d", 0.5, 0.5, 0.5]], "relaxed_in": "r²SCAN", "starting_structure": "a calculated one from the Alexandria database"}, "values": {"sites": {"Zr": {"Vzz_1e21_V_per_m2": 1.3, "asymmetry": 0.0, "isotope": "91Zr", "quadrupole_coupling_size_MHz": 5.55, "highest_NQR_line_MHz": 1.66}, "Pt": {"Vzz_1e21_V_per_m2": -17.4, "asymmetry": 0.0, "Vzz_axis": "along c"}, "In": {"Vzz_1e21_V_per_m2": -13.9, "asymmetry": 0.0, "isotope": "115In", "quadrupole_coupling_size_MHz": 260, "highest_NQR_line_MHz": 43.3}}}, "ground_state": {"method": "r²SCAN", "program": "dft", "energy_above_hull_meV_per_atom": 116, "magnetic_order": "none"}, "notes_on_the_results": {"notes": ["By Löwdin's projections in the DFT code, Pt's d orbitals hold 8.91 electrons, and dxy + dx²−y² − (dxz + dyz)/2 − dz² is +0.04, with z along the axis of Vzz. These counts move charge from anions to cations, so they compare only between sites with like neighbours, and to about 0.03 electron. A positive imbalance makes Vzz more positive, but uneven p orbitals, which aren't counted, often outweigh it.", "The gradient at Pt is what is left of large parts that cancel.", "At Zr and In, a coarser mesh of k-points may change the gradient by up to a quarter, or by 0.04 × 10²¹ V/m² where it is small."]}, "run_times": {"this_property": ["r²SCAN single point with electric field gradients (4 atoms, 12,168 k-points): 78 s on 4 vCPUs (Intel Xeon).", "r²SCAN single point with electric field gradients on a coarser k-mesh as a check (4 atoms, 4,732 k-points): 39 s on 4 vCPUs (Intel Xeon).", "r²SCAN single point (4 atoms, 2,560 k-points): 22 s on 4 vCPUs (Intel Xeon).", "Together these used 9.3 vCPU-minutes."]}}